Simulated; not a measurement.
{"formula": "Nb", "space_group": "Im-3m", "property": "thermal expansion", "method": {"name": "the quasi-harmonic approximation to first order (Grüneisen's relation), by finite displacements in r²SCAN", "program": "The DFT code for the forces and stresses, with our own scripts for the phonons and their sums", "known_error": "In our test of r²SCAN on 24 metals, mostly elements, the mean coefficient near 300 K was typically 10% from the measured one, and nine in ten were within 27%."}, "notes": ["The phonons are frozen waves at 8 special wavevectors, in supercells of up to 6 atoms, with the crystal pulled and pushed by up to 0.8%.", "The modes and the stiffness are kept as at 0 K, so above 300 K a real crystal's coefficient usually rises further than these do.", "The full quasi-harmonic approximation, which lets the crystal soften as it swells, is no surer than the first order. Here it takes each frequency as a straight line in the strain, which raised its value by 1 to 8% in our test on seven cubic crystals.", "In our test, a finer set of wavevectors typically moved the Grüneisen parameter of a group of modes by under 0.1, but by up to 0.4, and its mean frequency by up to 6%.", "Left out are defects, melting and other changes of phase, and any anharmonicity beyond the modes' shift with strain.", "The electrons are smeared by 0.25 eV, which weakens any anomaly that comes from the Fermi surface.", "A mean coefficient is over the directions, and at one temperature unless a range is named. The bulk moduli are Reuss's bound. Those at 0 and 300 K are the static lattice's at those temperatures' volumes, so they have only the softening that comes from swelling. The modes are grouped by frequency, and their Grüneisen parameters are weighted by heat capacity. Those, the thermal pressures and any compliances are at the volume of 0 K with zero-point motion, and the mean coefficient is the thermal pressure over three times the modulus there."], "structure": {"cell": {"a": 3.302}, "sites": [["Nb", "2a", 0, 0, 0]], "relaxed_in": "r²SCAN", "starting_structure": "a measured one from the Crystallography Open Database"}, "values": {"mean_linear_expansion_at_300_K_1e-6_per_K": 8.1, "mean_linear_expansion_by_temperature_1e-6_per_K": {"100 K": 5.8, "200 K": 7.6, "300 K": 8.1, "400 K": 8.3, "500 K": 8.4, "700 K": 8.6, "1000 K": 8.9, "1300 K": 9.1}, "mean_linear_expansion_from_300_to_1000_K_1e-6_per_K": 8.6, "fully_quasi_harmonic_expansion_at_300_K_1e-6_per_K": 8.4, "electrons_part_of_expansion_1e-6_per_K": 0.2, "mean_gruneisen_parameter_at_300_K": 1.83, "mean_frequency_by_third_of_the_modes_cm-1": {"lowest": 99, "middle": 144, "highest": 187}, "gruneisen_parameter_by_third_of_the_modes": {"lowest": 1.8, "middle": 1.6, "highest": 2.2}, "part_of_mean_expansion_by_third_of_the_modes_1e-6_per_K": {"lowest": 2.6, "middle": 2.3, "highest": 3.0}, "thermal_pressure_at_300_K_MPa_per_K": 4.2, "zero_point_swelling_percent_of_volume": 0.26, "volume_at_300_K_Å3_per_atom": 18.15, "density_at_300_K_g_per_cm3": 8.5, "static_bulk_modulus_GPa": 174, "bulk_modulus_at_0_K_GPa": 172, "bulk_modulus_at_300_K_GPa": 170, "heat_capacity_at_constant_pressure_at_300_K_J_per_K_mol_atoms": 25.3, "specific_heat_at_300_K_J_per_g_K": 0.272, "electrons_part_of_heat_capacity_J_per_K_mol_atoms": 1.0}, "measured": ["The measured bulk modulus is 174.9 GPa, by ultrasonic interferometry, on a polycrystal (Zou et al., Applied Physics Letters, 2018).", "The measured heat capacity is 24.6 J/(K·mol of atoms), at 298 K, from a thermochemical table (quoted by the CRC Handbook of Chemistry and Physics, 2000).", "The measured linear thermal expansion is 7 × 10⁻⁶/K, at 293 K, from a compilation of the literature (assessed by Corruccini and Gniewek, NBS Monograph 29, 1961).", "Measured: Grüneisen parameter 1.6 (298 K).", "Measured: Grüneisen parameter 1.68.", "Measured: Grüneisen parameter 1.7.", "Measured: bulk modulus 170 GPa (bcc).", "Measured: bulk modulus 170.2 GPa (298 K, isothermal).", "Measured: bulk modulus 170.7 GPa (298 K, ultrasonic pulse superposition).", "Measured: density 8.57 g/cm³ (cubic, 298 K).", "Measured: density 8.55 g/cm³ (298 K).", "Measured: density 8.57 g/cm³ (bc cubic, 293 K).", "Measured: heat capacity 24.2 J/(mol K) (273 to 373 K, mean over range).", "Measured: heat capacity 25.1 J/(mol K) (bcc).", "Measured: heat capacity 24.9 J/(mol K) (bcc, 293 K).", "Measured: linear thermal expansion coefficient 7.3 10⁻⁶/K (298 K, CRC Handbook value).", "Measured: linear thermal expansion coefficient 7.1 10⁻⁶/K (bcc, 291 to 373 K).", "Measured: volume 17.98 Å³/atom (diffraction).", "Measured: volume 18.07 Å³/atom (diffraction).", "Measured: volume 18.56 Å³/atom (diffraction)."], "ground_state": {"method": "r²SCAN", "program": "dft", "energy_above_hull_meV_per_atom": 0, "magnetic_order": "none"}, "notes_on_the_results": {"notes": ["The wavevectors were chosen by the learned potentials PET-OMAD and PET-MAD, which give 8.3 and 7.1 × 10⁻⁶/K for the mean coefficient, on structures that the potentials relaxed and DFT didn't. In our tests such a set typically missed a denser one's mean coefficient by 1%, and one time in ten by 4%.", "No mode at these wavevectors has a negative Grüneisen parameter.", "In DFT the crystal passes our test of stability at the wavevectors that give these numbers, near the volume that zero-point motion gives it. It is stable throughout the zone in the learned potentials PET-OMAD, PET-MAD and PET-OMat, on structures that the potentials relaxed and DFT didn't.", "A separate calculation of its harmonic spectrum, by frozen waves, found no imaginary mode at its own wavevectors."]}, "run_times": {"this_property": ["The learned potential PET-OMAD, relaxation, and quasi-harmonic phonons in supercells (1-atom unit cell): 24 s on 4 vCPUs (AMD EPYC).", "The learned potential PET-MAD, relaxation, and quasi-harmonic phonons in supercells (1-atom unit cell): 29 s on 4 vCPUs (AMD EPYC).", "The learned potential PET-OMat, relaxation, and quasi-harmonic phonons in supercells (1-atom unit cell): 24 s on 4 vCPUs (AMD EPYC).", "r²SCAN single point, 24 runs: from 2 s (1 atom, 24×24×24 k-mesh) to 37 s (6 atoms, 288 k-points) on 4 vCPUs, summing to 7.5 min.", "Together these used 35 vCPU-minutes."]}}